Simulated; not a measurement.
{"formula": "CsNaOsO4", "space_group": "I-4", "property": "electric field gradients and quadrupole couplings", "method": {"name": "r²SCAN", "program": "dft", "known_error": "These runs use's own PAW data, which differ from the ground state's."}, "notes": ["The gradients are for atoms at rest. Vzz is the tensor's principal value of largest size. A coupling is the size of eQVzz/h, for the isotope's tabulated quadrupole moment Q (Stone, IAEA, INDC(NDS)-0833, 2021).", "Spin–orbit coupling is left out, which can move the gradients at and beside Os. In our tests it moved some heavy elements' by next to nothing, and Bi's in Bi₂Se₃ by over half.", "We haven't compared a gradient at Os with measurement, so the known error doesn't cover it.", "The remaining notes are on the crystal's structure and ground state.", "The gap in r²SCAN is typically 20 to 30% too narrow, by our tests."], "values": {"sites": {"Cs": {"Vzz_1e21_V_per_m2": -2.97, "asymmetry": 0.0, "isotope": "133Cs", "quadrupole_coupling_size_MHz": 0.247, "highest_NQR_line_MHz": 0.053}, "Na": {"Vzz_1e21_V_per_m2": -0.049, "asymmetry": 0.0, "isotope": "23Na", "quadrupole_coupling_size_MHz": 0.124, "highest_NQR_line_MHz": 0.062}, "Os": {"Vzz_1e21_V_per_m2": 19.7, "asymmetry": 0.0, "Vzz_axis": "along c", "isotope": "189Os", "quadrupole_coupling_size_MHz": 409, "highest_NQR_line_MHz": 205}, "O": {"Vzz_1e21_V_per_m2": 8.01, "asymmetry": 0.56, "isotope": "17O", "quadrupole_coupling_size_MHz": 4.96, "highest_NQR_line_MHz": 1.41}}}, "structure": {"cell": {"a": 6.374, "c": 8.041}, "sites": [["Cs", "2a", 0, 0, 0], ["Na", "2b", 0, 0, 0.5], ["Os", "2c", 0, 0.5, 0.25], ["O", "8g", 0.1153, 0.264, 0.3232]], "relaxed_in": "r²SCAN", "starting_structure": "a calculated one from the Alexandria database"}, "ground_state": {"method": "r²SCAN", "program": "dft", "energy_above_hull_meV_per_atom": 87, "magnetic_order": "none"}, "notes_on_the_results": {"notes": ["By Löwdin's projections in the DFT code, Os's d orbitals hold 5.67 electrons, and dxy + dx²−y² − (dxz + dyz)/2 − dz² is −0.75, with z along the axis of Vzz. These counts move charge from anions to cations, so they compare only between sites with like neighbours, and to about 0.03 electron. A positive imbalance makes Vzz more positive, but uneven p orbitals, which aren't counted, often outweigh it."]}, "run_times": {"this_property": ["r²SCAN single point with electric field gradients (7 atoms, 6×6×6 k-mesh): 18 s on 4 vCPUs (Intel Xeon).", "r²SCAN single point (7 atoms, 6×6×6 k-mesh): 11 s on 4 vCPUs (Intel Xeon).", "Together these used 1.9 vCPU-minutes."]}}